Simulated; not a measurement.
{"formula": "Ca2MgSi2O7", "space_group": "P-42_1m", "property": "the elastic constants, and the bulk, shear and Young's moduli", "method": {"name": "small strains, starting from the crystal as relaxed in AM05", "program": "VASP 6.6.1", "run_in": "AM05", "as_run": ["VASP strained the relaxed crystal, in AM05."], "in_general": "The cell is strained slightly along each independent direction, its atoms are relaxed, and the elastic constants are read from the stresses, in the ground state's own method and magnetic order. The moduli are Hill's means for a dense polycrystal at 0 K. They say how a perfect crystal gives at first, and nothing of when it yields or breaks. Our DFT code, VASP or ABINIT gives the forces and stresses, and our own scripts fit the constants to them. Outside our DFT code they also relax the atoms, and they correct VASP's stress for its cutoff."}, "notes": ["VASP strained the relaxed crystal, in AM05."], "structure": {"cell": {"a": 7.842, "c": 5.004}, "sites": [["Ca", "4e", 0.1699, 0.6699, 0.4972], ["Mg", "2a", 0, 0, 0], ["Si", "4e", 0.3589, 0.8589, 0.0703], ["O", "2c", 0, 0.5, 0.8109], ["O", "4e", 0.3573, 0.8573, 0.7487], ["O", "8f", 0.0823, 0.1841, 0.7786]], "relaxed_in": "AM05", "starting_structure": "a calculated one from the Materials Project"}, "values": {"bulk_modulus_in_GPa": 86, "shear_modulus_in_GPa": 31, "Young's_modulus_in_GPa": 84}, "notes_on_the_results": {"notes": ["Elastic constants in GPa (atoms relaxed under strains of about 1%, x along a and y in the plane of a and b): C₁₁ = 137, C₁₂ = 88.3, C₁₃ = 45.8, C₃₃ = 143, C₄₄ = 19.3, C₆₆ = 59.1.", "A polycrystal, by Hill's mean: bulk modulus 85.8 GPa, shear modulus 31.5 GPa, Young's modulus 84.2 GPa, Poisson's ratio 0.34."]}, "run_times": {"this_calculation": ["The learned potential PET-OMat, finite-difference Hessian to precondition DFT's relaxation, 5 runs (24 atoms): 12 to 17 s each on 4 vCPUs (Intel Xeon), summing to 75 s.", "VASP, AM05 relaxation in a fixed cell for the elastic constants, 5 runs (24 atoms, 72 k-points): from 2.4 min (3 steps) to 6.3 min (4 steps) on 32 vCPUs, summing to 24 min.", "Together these used 13 vCPU-hours."]}}